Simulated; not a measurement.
{"formula": "La6AsTe5", "space_group": "C2/m", "property": "orbital make-up of the electronic states", "method": {"name": "r²SCAN+rVV10, with Löwdin's projections of the states", "program": "our DFT code", "known_error": "In our tests on 61 crystals, our DFT code and VASP agreed within 0.05 eV on a centre and 1 point on a share nine times in ten, but another choice of orbitals often changes a share by 10 to 60% of itself, and typically moves a centre by 0.1 eV, or by 0.3 for an early metal's d and 0.7 for a metal's p."}, "notes": ["Our DFT code projects the states on free atoms' orbitals, made orthogonal by Löwdin's method, and our own script averages over energy, so counts and shares are approximate.", "A shell's centre is the mean energy of the middle 80% of its filled states, over all its element's atoms, and its marks are the means around their 10% and 90% points. Its count includes its share of the bonds, so a formally empty shell has one too.", "Energies are from the Fermi level, and states are counted down to −12 eV, or −17 for La 5d, As 4s, As 4p, Te 5s and Te 5p. A shell may have gaps between its marks, so its centre is a mean and needn't be a level. Weight in a distant band can pull a mark far out, and the centre too.", "Densities of states are of both spins, and are converged to about 5%, except beside narrow peaks and in dips. Those at the Fermi level are averaged over about 0.1 eV, so beside a steep edge they take in its tail.", "The rest of the states lies in shells that aren't named, such as most elements' outer s, or in no orbital, as between the atoms. Most metals' empty p shells aren't projected on, so their neighbours' counts and shares take in part of that weight.", "The d shell of La is wide enough to take in part of the neighbours' states, so its weight in the filled states and at the Fermi level can be too high.", "The f shell of La is empty in the free atom, so its count is mixed in from other states, and its weight in the filled states and at the Fermi level depends much on the projection.", "These states are calculated without spin–orbit coupling, which would split Te 5p."], "values": {"filled_shells": {"La 5d": {"electrons_per_atom": 2.2, "centre_eV": null, "lower_mark_eV": null, "upper_mark_eV": -0.3}, "La 4f": {"electrons_per_atom": 0.2, "centre_eV": -2.12, "lower_mark_eV": -4.2, "upper_mark_eV": -0.1}, "As 4s": {"electrons_per_atom": 1.5, "centre_eV": -10.76, "lower_mark_eV": -10.8, "upper_mark_eV": -10.7}, "As 4p": {"electrons_per_atom": 3.7, "centre_eV": -2.83, "lower_mark_eV": -3.6, "upper_mark_eV": -2.6}, "Te 5s": {"electrons_per_atom": 1.6, "centre_eV": -12.17, "lower_mark_eV": -12.4, "upper_mark_eV": -12.0}, "Te 5p": {"electrons_per_atom": 4.4, "centre_eV": -3.92, "lower_mark_eV": -4.8, "upper_mark_eV": -3.1}}, "states_at_the_fermi_level_per_eV_per_atom": 0.55, "mean_states_per_eV_per_atom_in_ranges_from_the_fermi_level": {"−1.5 to 0 eV": 0.28, "−0.3 to 0 eV": 0.5, "0 to 0.3 eV": 0.63, "0 to 1.5 eV": 2.14}, "shares_at_the_fermi_level_percent": {"La 5d": 74, "La 4f": 15, "Te 5p": 5, "As 4p": 1, "the rest": 5}, "states_at_the_fermi_level_per_eV_per_atom_of_its_element": {"La 5d": 0.82, "La 4f": 0.16, "As 4s": 0.002, "As 4p": 0.051, "Te 5s": 0.004, "Te 5p": 0.064}}, "structure": {"cell": {"a": 7.868, "b": 13.591, "c": 7.858, "beta": 109.34}, "sites": [["La", "4i", 0.2343, 0, 0.7594], ["La", "8j", 0.2356, 0.1572, 0.2352], ["As", "2a", 0, 0, 0], ["Te", "2d", 0, 0.5, 0.5], ["Te", "4g", 0, 0.3345, 0], ["Te", "4h", 0, 0.1732, 0.5]], "relaxed_in": "r²SCAN+rVV10", "starting_structure": "a calculated one from the Alexandria database"}, "ground_state": {"method": "r²SCAN+rVV10", "program": "our DFT code", "energy_above_hull_meV_per_atom": 0, "magnetic_order": "none"}, "notes_on_the_results": {"notes": ["Part of La 5d lies far down, among the s bands, which pull its lower mark down to −8.3 eV, and can pull its centre too, which comes out at −2.97 eV, so neither is given as a value.", "Within 1.5 eV of the Fermi level the density of states, per eV and atom and averaged over about 0.1 eV, is highest (10.59) at the upper end of that range. Unaveraged, it is under 0.002, as in a gap or a very light band, from about −2.37 to −1.47 eV."]}, "run_times": {"this_property": ["Our DFT code, r²SCAN+rVV10 single point with density of states (12 atoms, 180 k-points, 900-point k-mesh for the density of states): 74 s on 16 vCPUs (AMD EPYC)."]}}